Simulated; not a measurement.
{"film": "amorphous InGaZnO₄ of low density (5.53 g/cm³)", "defect": "one added H", "method": "Plane-wave PAW DFT in VASP 6.6.1, with the potentials In_d, Ga_d_GW, Zn, O and H, at 450 eV, in a periodic amorphous cell of about 72 metal atoms, made self-consistent at the one k-point (¼, ¼, ¼). Each run begins with a rough one in PBEsol, which in a charged cell gives a BRMIX warning, as it starts from neutral atoms. Every run is a single point at a structure that r²SCAN relaxed in our DFT code, in a cell that a learned potential had quenched. A defect's structure is a minimum from a search about one site. It needn't be the lowest there, nor its charge the stable one. The cell has one defect for about 100 O, and a uniform background cancels any charge. Its O are matched to the perfect film's by the least movement, which also names any vacant site, and a distance from the defect is from the nearest of that site and its H. r²SCAN and LAK are meta-GGAs, and HSE06 is a screened hybrid. A quadrupole coupling, as NMR sees it, is C_Q = eQV_zz/h, where V_zz is the largest principal value in size of the electric field gradient at the nucleus, with the atoms at rest and no spin. η is that tensor's asymmetry, from 0 to 1, and near 1 the sign of C_Q means little. Q is 2.85783 for ²H, −25.58 for ¹⁷O, 772 for ¹¹⁵In, 107 for ⁷¹Ga and 122 for ⁶⁷Zn, in mb (Pyykkö, Mol. Phys. 116, 1328, 2018), the last good to 8%. The cores are frozen, so their polarisation is left out. The atoms described are any H, any hydroxyl's O, the nearest metal to any H on metal and, where electrons are trapped, the nearby metal or pair of metals whose spheres gain most s electrons in r²SCAN. Beside an H, those must also match the metals that hold the electrons in our DFT code. If that leaves no O or no metal, the most changed one is added, which is that within 4 Å whose 1s level the defect moves most, up or down. In, Ga and Zn count as bonded to O within 2.65, 2.35 and 2.5 Å, and to H within 2.45, 2.2 and 2.25, and H to O within 1.3.", "film's_making": "The film is modelled by 8 cubic, periodic and stoichiometric cells of 168 atoms, with no surface and no hydrogen of their own. A learned potential cooled each from a melt, at 10 K/ps from 1,900 to 700 K, in a swollen box that it then released, which left it less dense, with wider voids. r²SCAN relaxed the cells to zero pressure, though a cube keeps a shear stress of about 1 GPa, and aged them: it put a vacancy (neutral, and +2) or a proton at each O, or a hydride beside each metal atom, relaxed, undid that and relaxed again, and kept any form that was over 0.04 eV lower with no O–O or metal–metal bond. A wider search can still find lower ones. A sputtered or ALD film isn't made so, and its structure may differ.", "known_errors": "Against PySCF's r²SCAN with all electrons in 11 small molecules, the gradients at In, Ga and Zn were on average 10 to 12% too small with the usual potentials, and 2 to 4% with semicore ones, which free the next s and p shells. With either they were about 4% too small at O, and 3% too large at H. In four cells of amorphous InGaZnO₄, semicore potentials raised In's by 10%, Ga's by 9% and Zn's by 4%. No value here is corrected for that. In five defects' cells with the usual potentials, a cutoff of 600 eV or four k-points moved an element's in r²SCAN by under 1% on average. No larger cell was tried, and no second code has repeated a film.", "lab_check": "Against seven measured couplings of Zn, Ga and O in crystalline oxides and hydroxides, r²SCAN's median miss was 20%, which misses our bar of 15%, LAK's 20% and HSE06's 18%. r²SCAN's were 20 to 26% too small at three Ga, 43% at the one Zn, and up to 17% too large at three O. With semicore potentials, which we tried afterwards, its median miss was 18%. We found none at In or H, or in a film.", "series": "Quadrupole couplings: added H atoms in amorphous InGaZnO₄ of low density (5.53 g/cm³)", "cell": {"name": "cell 3, site 93", "atoms_with_no_defect": "In24 Ga24 Zn24 O96", "side_Å": 13.13, "film's_density_g/cm³": 5.53}, "charge": "−1", "hydrogen_is": "H on metal", "atoms_within_4_Å_of_the_defect_or_described_below,_by_their_numbers_in_this_cell,_xyz_in_Å": "H 168: 0.00 0.00 0.00; Zn 62: 0.11 -0.75 -1.45; In 0: -1.83 -0.10 0.74; O 154: -0.61 0.12 2.41; O 136: -2.15 -0.39 -1.34; O 156: 1.56 0.78 -2.04; O 93: 1.08 -2.37 -1.50; Zn 50: 2.33 -2.25 -0.10; Zn 49: 0.53 -1.26 2.97; O 151: -2.39 -2.06 1.13; O 132: 1.33 -2.57 1.76; O 139: -0.35 -0.96 -3.55; In 21: -1.80 0.57 -3.21; Zn 56: -0.76 1.71 3.36; O 90: -2.04 2.42 -2.22; O 143: -2.00 2.75 2.03; Zn 59: 3.41 -0.11 -2.08; Ga 33: 1.82 2.64 -2.39", "about_this_form": ["This form came from a search for H on metal, which usually isn't the lowest at this charge: in r²SCAN a hydroxyl beside a metal–metal bond is often lower."], "nuclei": [{"nucleus": "²H of atom 168", "is": "an H on metal", "neighbours_(and_how_many_O_each_metal_has)": "Zn at 1.63 Å (4 O), In at 1.98 Å (4 O); nearest O at 2.49 and 2.56 Å", "C_Q_MHz": {"r²SCAN": 0.049, "LAK": 0.051, "HSE06": 0.051}, "η": {"r²SCAN": 0.6, "LAK": 0.59, "HSE06": 0.59}}, {"nucleus": "¹⁷O of atom 136", "is": "the most changed O within 4 Å", "neighbours_(and_how_many_O_each_metal_has)": "In at 2.12 Å (4 O), In at 2.13 Å (5 O), In at 2.16 Å (5 O), Zn at 2.29 Å (4 O)", "from_the_defect_Å": 2.56, "in_the_perfect_film": "Zn at 1.94 Å (4 O), In at 2.08 Å (4 O), In at 2.19 Å (5 O), In at 2.61 Å (5 O)", "moved_from_there_Å": 0.45, "in_the_perfect_film_in_r²SCAN": {"C_Q_MHz": 5.28, "η": 0.36}, "C_Q_MHz": {"r²SCAN": 4.02, "LAK": 3.67, "HSE06": 4.27}, "η": {"r²SCAN": 0.59, "LAK": 0.61, "HSE06": 0.57}}, {"nucleus": "⁶⁷Zn of atom 62", "is": "the nearest metal to an H on metal", "neighbours": "O at 1.89, 2.16, 2.19 and 2.29 Å; H at 1.63 Å; nearest metal In at 2.92 Å", "from_the_defect_Å": 1.63, "in_the_perfect_film": "O at 1.84, 1.94, 2.10 and 2.12 Å; nearest metal In at 2.85 Å", "moved_from_there_Å": 0.16, "in_the_perfect_film_in_r²SCAN": {"C_Q_MHz": -30.5, "η": 0.5}, "C_Q_MHz": {"r²SCAN": -25.2, "LAK": -25.7, "HSE06": -26.6}, "η": {"r²SCAN": 0.77, "LAK": 0.76, "HSE06": 0.75}}], "other_atoms_within_4_Å": {"columns": "the atom (and its neighbours), its distance from the defect in Å, C_Q in MHz in the perfect film in r²SCAN, the same here in r²SCAN, LAK and HSE06, and η here in r²SCAN", "rows": ["In 0 (4 O and 1 H, was 4 O) 1.98 -137 202 199 215 0.79", "O 154 (InZn2) 2.49 5.05 5.54 5.14 5.75 0.33", "O 156 (InGaZn2) 2.68 -2.73 -2.82 2.74 -2.85 0.97", "O 93 (InZn2) 3.01 4.27 3.55 3.30 3.73 0.78", "Zn 50 (4 O) 3.25 24.1 22.5 22.9 22.9 0.76", "Zn 49 (4 O) 3.27 22.8 26.0 26.6 26.8 0.56", "O 151 (In3) 3.35 4.09 3.42 3.07 3.69 0.33", "O 132 (InGaZn2) 3.38 2.28 -2.20 -2.04 -2.35 0.84", "O 139 (In3Zn) 3.69 -3.12 -3.21 -3.02 -3.40 0.83", "In 21 (5 O) 3.73 196 170 168 176 0.27", "Zn 56 (4 O) 3.85 28.0 -32.9 -33.2 -34.2 0.89", "O 90 (In2Ga) 3.86 3.62 3.28 2.96 3.45 0.72", "O 143 (Ga2Zn) 3.96 4.00 4.15 3.71 4.37 0.79", "Zn 59 (4 O) 4.00 -11.6 -10.3 -10.5 -10.7 0.67", "Ga 33 (4 O) 4.00 -15.7 -16.5 -16.4 -17.3 0.85"]}, "run_times": ["r²SCAN ground state, with core levels and field gradients, in VASP, 2 runs (168 to 169 atoms): 748 to 896 s each on 16 vCPUs (AMD EPYC, Intel Xeon).", "LAK ground state, with core levels and field gradients, in VASP (169 atoms): 907 s on 16 vCPUs (AMD EPYC).", "HSE06 ground state, with core levels and field gradients, in VASP (169 atoms): 3,187 s on 16 vCPUs (AMD EPYC)."]}